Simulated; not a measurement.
{"formula": "Ti10O13", "space_group": "C2/m", "property": "electric field gradients and quadrupole couplings", "method": {"name": "r²SCAN+U (U = 1.4 eV on Ti)", "program": "dft", "known_error": "In our tests on 74 crystals, none a known magnet or with a U, 83 quadrupole couplings lay typically 10% from the measured ones, but small ones can be far off, and in four salts with nearly degenerate d orbitals Fe's Mössbauer splittings were mostly 1.6 to 3 times too large."}, "notes": ["The gradients are for atoms at rest. Vzz is the tensor's principal value of largest size. A coupling is the size of eQVzz/h, for the isotope's tabulated quadrupole moment Q (Stone, IAEA, INDC(NDS)-0833, 2021). A site's number counts its element's sites in the structure's order.", "The gradients are those of the magnetic state, whose order, uneven filling of the orbitals or slight distortion can give a site a gradient or an asymmetry that the structure's symmetry forbids. Where it makes a site's atoms differ, the largest is given. An NQR line leaves out the hyperfine field of that order, which would split it.", "The remaining notes are on the crystal's structure and ground state.", "r²SCAN+U can choose the wrong magnetic order, or give one to a crystal that really has none.", "A U can give moments to a compound with one d electron that really has none, as it does the metal SrVO₃, and VO₂, whose ions really pair."], "caution": "Some of these results are doubtful; see the notes after them.", "values": {"sites": {"Ti1": {"Vzz_1e21_V_per_m2": -5.37, "asymmetry": 0.81, "Vzz_axis": "towards a neighbouring O", "isotope": "49Ti", "quadrupole_coupling_size_MHz": 32.1, "highest_NQR_line_MHz": 6.39}, "Ti2": {"Vzz_1e21_V_per_m2": -6.67, "asymmetry": 0.62, "Vzz_axis": "towards a neighbouring O", "isotope": "49Ti", "quadrupole_coupling_size_MHz": 39.9, "highest_NQR_line_MHz": 8.19}, "Ti3": {"Vzz_1e21_V_per_m2": 5.43, "asymmetry": 0.05, "Vzz_axis": "towards a neighbouring O", "isotope": "49Ti", "quadrupole_coupling_size_MHz": 32.4, "highest_NQR_line_MHz": 6.95}, "Ti4": {"Vzz_1e21_V_per_m2": 4.72, "asymmetry": 0.99, "isotope": "49Ti", "quadrupole_coupling_size_MHz": 28.2, "highest_NQR_line_MHz": 5.41}, "Ti5": {"Vzz_1e21_V_per_m2": 4.85, "asymmetry": 0.54, "Vzz_axis": "towards a neighbouring O", "isotope": "49Ti", "quadrupole_coupling_size_MHz": 28.9, "highest_NQR_line_MHz": 6.02}, "O1": {"Vzz_1e21_V_per_m2": -4.46, "asymmetry": 0.53, "isotope": "17O", "quadrupole_coupling_size_MHz": 2.76, "highest_NQR_line_MHz": 0.79}, "O2": {"Vzz_1e21_V_per_m2": 0.58, "asymmetry": 0.26, "isotope": "17O", "quadrupole_coupling_size_MHz": 0.361, "highest_NQR_line_MHz": 0.107}, "O3": {"Vzz_1e21_V_per_m2": -1.23, "asymmetry": 0.44, "isotope": "17O", "quadrupole_coupling_size_MHz": 0.762, "highest_NQR_line_MHz": 0.221}, "O4": {"Vzz_1e21_V_per_m2": -3.79, "asymmetry": 0.22, "isotope": "17O", "quadrupole_coupling_size_MHz": 2.34, "highest_NQR_line_MHz": 0.697}, "O5": {"Vzz_1e21_V_per_m2": -0.33, "asymmetry": 0.53, "isotope": "17O", "quadrupole_coupling_size_MHz": 0.204, "highest_NQR_line_MHz": 0.058}, "O6": {"Vzz_1e21_V_per_m2": -4.89, "asymmetry": 0.25, "isotope": "17O", "quadrupole_coupling_size_MHz": 3.03, "highest_NQR_line_MHz": 0.897}, "O7": {"Vzz_1e21_V_per_m2": -0.97, "asymmetry": 0.15, "isotope": "17O", "quadrupole_coupling_size_MHz": 0.599, "highest_NQR_line_MHz": 0.179}}}, "structure": {"cell": {"a": 9.348, "b": 4.21, "c": 12.285, "beta": 94.31}, "sites": [["Ti", "4i", 0.05, 0, 0.3775], ["Ti", "4i", 0.1187, 0, 0.1534], ["Ti", "4i", 0.1895, 0, 0.9261], ["Ti", "4i", 0.3332, 0, 0.4575], ["Ti", "4i", 0.4335, 0, 0.2295], ["O", "2a", 0, 0, 0], ["O", "4i", 0.0742, 0, 0.7744], ["O", "4i", 0.1419, 0, 0.5395], ["O", "4i", 0.2393, 0, 0.3038], ["O", "4i", 0.3105, 0, 0.0783], ["O", "4i", 0.3794, 0, 0.847], ["O", "4i", 0.4628, 0, 0.6094]], "relaxed_in": "r²SCAN+U (U = 1.4 eV on Ti)", "starting_structure": "a calculated one from the Materials Project"}, "ground_state": {"method": "r²SCAN+U", "program": "dft", "energy_above_hull_meV_per_atom": 40, "magnetic_order": "antiferromagnetic"}, "notes_on_the_results": {"notes": ["At O1, O2, O3, O4, O5, O6 and O7, a coarser mesh of k-points may change the gradient by up to a quarter, or by 0.04 × 10²¹ V/m² where it is small.", "Where the asymmetry is near 1, Vzz's sign and axis say little.", "The remaining notes are on the crystal's structure and ground state.", "The lowest calculated mixture of competing phases rests on the fitted energy of Ti, with which that metal's compounds are usually off by 0.1 eV for each of its atoms, and seldom by over 0.3. Alloys and other metal-rich compounds of Ti are left out in r²SCAN+U, and one of them might lower the mixture.", "The electrons with a U may settle in several states, and this is the lowest that a search found in this cell.", "The crystal comes out as a metal with its U, which suits insulators: a U favours moments, and an order of charges or orbitals that would open a gap can be missed."]}, "run_times": {"this_property": ["r²SCAN+U single point with electric field gradients, 2 runs (23 atoms, spin-polarised): 2.0 min (400 k-points) and 4.9 min (810 k-points) on 16 vCPUs (AMD EPYC)."]}}